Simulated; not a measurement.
{"material": "amorphous Si₄₄Al₃₃Ca₂₃ oxynitride with 50% N", "nominal_atomic_percent": {"Al": 14.45, "Ca": 10.07, "N": 28.11, "O": 28.11, "Si": 19.26}, "how_its_cells_were_made": "The learned potential PET-MAD-S 1.6 cooled 6 melts of about 102 atoms (starting temperature 3500 to 4100 K) at 77 to 90 K/ps, with its pressure corrected to DFT's, to 45% of their starting temperature, and then to 300 K in a few ps. VASP, in r²SCAN+rVV10 without spin, then relaxed each glass's atoms and volume at 0 K. Springs kept the hot anions from pairing. So fast a quench leaves more disorder than a real glass has, and the composition may really crystallise or unmix.", "cells": 6, "density": {"method": "The volume that VASP's r²SCAN+rVV10 gave after the learned potential's quench.", "known_error": "It was 4% from the measured density (root mean square) in 45 oxide glasses and dense films.", "g_per_cm3": 2.96}, "thermal_conductivity": {"method": "Calculated by the harmonic theory of Allen and Feldman, in r²SCAN+rVV10 without spin, by our plane-wave PAW DFT code. That relaxed each cell's atoms again at its volume, to 0.003 eV/Å, and found its force constants by perturbation theory, at 500 eV and Γ. They were interpolated to 4×4×4 wavevectors, with the long-ranged forces of the Born charges. A mode's diffusivity sums its couplings to the others by the heat flux, and we gave that sum's delta function a Gaussian's standard deviation of 1.4 to 1.5 meV, which is four spacings of the lower half of the modes. The modes have Bose–Einstein statistics, and the structure is frozen at every temperature. Anharmonicity, the long free paths of sound waves, any electrons' heat and a film's interfaces are left out.", "known_error": "It usually reads low, and it failed its check on films. For about 55 bulk oxide glasses at room temperature, it gave a median 0.8 of the measured value, and 0.65 to 1.1 for eight in ten. About a quarter of those were measured as diffusivities, which we multiplied by our own heat capacities. For 19 oxide and nitride films the median was 0.8 too, but that range was 0.5 to 1.6, and it predicted the changes between one laboratory's films no better than assuming none. In–Zn and In–Ga–Zn oxides read 0.45 to 0.75, and no oxide of Hf or Zr could be checked. Other temperatures are nearly unchecked, and the cold values can be much lower still, as Si₃N₄'s was at 100 K.", "numerical_tests": "In tests on three to fourteen oxide cells each, other k-points, a higher cutoff or HSE06 moved the value at 300 K by under 2%. Twice the atoms moved Al₂O₃'s by 2%, and SiO₂'s by −1 ± 8%. VASP's force constants, with our own sum, agreed within 3% in two cells.", "at_300_k_w_per_m_k": 1.09, "its_standard_error_over_the_cells": 0.009, "by_cell_at_300_k_w_per_m_k": {"1": 1.09, "2": 1.1, "3": 1.1, "4": 1.11, "5": 1.07, "6": 1.05}, "thermal_diffusivity_at_300_k_mm2_per_s": 0.506, "by_temperature_w_per_m_k": {"100 K": 0.463, "150 K": 0.7, "200 K": 0.871, "250 K": 0.995, "300 K": 1.09, "400 K": 1.2, "500 K": 1.27, "600 K": 1.32}}, "minimum_thermal_conductivity": {"method": "Cahill and Pohl's formula, for comparison, with the speeds of sound from Voigt's averages of VASP's r²SCAN+rVV10 elastic constants. For those a learned potential proposed how the ions follow a strain.", "known_error": "For about 75 oxides and nitrides, the value at 300 K was a median 1.0 times the measured one, and 0.7 to 1.6 for eight in ten. Such cells' Young's moduli average about a fifth under the measured ones, so the speeds are probably a tenth low.", "longitudinal_and_transverse_speeds_km_per_s": [7.73, 4.46], "at_300_k_w_per_m_k": 1.3, "at_high_temperature_w_per_m_k": 1.7}, "thermodynamics": {"method": "Our harmonic sums over the same r²SCAN+rVV10 modes of our DFT code, at constant volume.", "known_error": "They weren't checked against measurements. They leave out anharmonicity, expansion, the glass transition and the configurational entropy.", "heat_capacity_j_per_g_k": {"100 K": 0.231, "150 K": 0.388, "200 K": 0.524, "250 K": 0.635, "300 K": 0.726, "400 K": 0.855, "500 K": 0.937, "600 K": 0.99}, "vibrational_entropy_at_300_k_j_per_k_and_mole_of_atoms": 13.8, "zero_point_energy_mev_per_atom": 93.8}, "vibrations": {"method": "Our sums over the same harmonic r²SCAN+rVV10 modes and Allen–Feldman diffusivities of our DFT code, with the cells pooled. A participation ratio is 1 where all atoms share a mode's energy equally.", "known_error": "They weren't checked against measurements. In four cells of various glasses, VASP's wavenumbers agreed within about 5 cm⁻¹ (root mean square). So small a cell describes the lowest band poorly, and overstates a localised mode's participation ratio.", "columns": ["per cent of the modes", "their mean diffusivity in mm²/s", "per cent of the conductivity at 300 K", "their mean participation ratio at Γ", "per cent of the infrared intensity at Γ, by the Born charges of every cell"], "by_wavenumber_per_cm": {"0 to 100": [3.2, 1.076, 10.7, 0.17, 0.5], "100 to 200": [12.1, 0.667, 24.1, 0.32, 2.6], "200 to 300": [14.6, 0.594, 24.0, 0.43, 4.2], "300 to 400": [14.0, 0.517, 18.0, 0.48, 5.7], "400 to 500": [11.7, 0.406, 10.2, 0.44, 8.5], "500 to 600": [9.3, 0.33, 5.5, 0.36, 8.7], "600 to 700": [8.3, 0.258, 3.2, 0.32, 11.1], "700 to 800": [7.5, 0.194, 1.7, 0.23, 14.5], "800 to 900": [6.5, 0.189, 1.1, 0.16, 16.8], "900 to 1000": [6.7, 0.199, 0.9, 0.15, 15.0], "1000 to 1100": [4.6, 0.206, 0.5, 0.11, 8.9], "1100 to 1200": [1.1, 0.117, 0.1, 0.04, 2.0], "1200 to 1300": [0.4, 0.056, 0.0, 0.02, 1.2], "1300 to 1400": [0.1, 0.029, 0.0, 0.02, 0.2]}}, "dielectric_response": {"method": "Perturbation theory in r²SCAN+rVV10 by our DFT code, on a shifted 2×2×2 mesh, with the ions' part from the harmonic modes at Γ. One soft mode can dominate that part in a cell, so these are medians over every cell.", "known_error": "These weren't themselves checked against measurements. In 356 oxide cells both constants were a median 2% above those of a method in VASP, whose static constant erred by about 25% against measured oxides. That one was 1.6 to 1.8 times too high for five of nine films with much La or Zr, and only 0.4 to 0.6 of the four highest measured constants, those of Nb₂O₅, SrTa₂O₆, LaLuO₃ and a bismuth borate.", "electronic_dielectric_constant": 3.41, "static_dielectric_constant": 9.29, "mean_born_charges_e": {"Al": 2.64, "Ca": 2.41, "N": -2.31, "O": -2.0, "Si": 3.06}}, "run_times": ["r²SCAN+rVV10 relaxation, perturbation theory with a field and Allen–Feldman sums in our DFT code, 6 runs (100 to 103 atoms): 358 to 430 s each on 16 vCPUs (AMD EPYC)."]}